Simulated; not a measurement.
{"formula": "BaBeSiO4", "space_group": "Cm", "property": "electronic permittivity and Born charges", "method": {"name": "HSE06 perturbation theory, with the ions held, on the structure from r²SCAN", "program": "dft", "known_error": "In our tests of HSE06 on 19 crystals without moments, the electronic permittivity was typically 2% from the measured one, and at worst 35% too low."}, "notes": ["The indices and the reflectance, at normal incidence, hold well below the gap and above the vibrations, and the polarisability is by Clausius and Mossotti's relation. A single permittivity is a mean over directions, and the single index and the reflectance follow from the mean electronic permittivity. The principal indices are listed lowest first, and the birefringence is their spread.", "Tensors have x along a and y in the plane of a and b, and a Born tensor is that of the atom at its site's listed position, with a row for each direction of the field. An element's sites are numbered in the structure's order.", "The structure's stability wasn't tested in HSE06.", "The remaining notes are on the crystal's structure and ground state.", "A real form can lie above another if it is made at high pressure or temperature. DFT can also misrank two forms, as r²SCAN puts rutile above anatase, and hcp Co above bcc.", "The gap in r²SCAN is typically 20 to 30% too narrow, by our tests."], "values": {"electronic_permittivity": 2.75, "refractive_index": 1.66, "principal_refractive_indices": [1.642, 1.664, 1.668], "birefringence": 0.025, "reflectance_below_the_gap": 0.061, "electronic_polarisability_Å3_per_formula_unit": 8.41, "electronic_permittivity_tensor": [[2.73, 0, 0.04], [0, 2.78, 0], [0.04, 0, 2.73]], "born_charges_e": [{"site": "Ba", "mean": 2.67, "tensor": [[2.6, 0, 0.11], [0, 2.78, 0], [0.14, 0, 2.62]]}, {"site": "Be", "mean": 1.94, "tensor": [[1.92, 0, 0.13], [0, 1.96, 0], [-0.04, 0, 1.93]]}, {"site": "Si", "mean": 3.1, "tensor": [[3.13, 0, 0], [0, 3.07, 0], [0.04, 0, 3.11]]}, {"site": "O1", "mean": -1.92, "tensor": [[-1.8, 0, -0.22], [0, -1.3, 0], [-0.2, 0, -2.65]]}, {"site": "O2", "mean": -1.91, "tensor": [[-2.39, 0, 0.51], [0, -1.77, 0], [0.51, 0, -1.56]]}, {"site": "O3", "mean": -1.94, "tensor": [[-1.73, 0.53, -0.27], [0.56, -2.37, 0.17], [-0.23, 0.18, -1.72]]}]}, "structure": {"cell": {"a": 8.804, "b": 5.241, "c": 5.024, "beta": 124.39}, "sites": [["Ba", "2a", 0, 0, 0], ["Be", "2a", 0.2711, 0, 0.7694], ["Si", "2a", 0.5198, 0, 0.5183], ["O", "2a", 0.3432, 0, 0.1457], ["O", "2a", 0.452, 0, 0.7595], ["O", "4b", 0.1458, 0.2491, 0.5878]], "relaxed_in": "r²SCAN", "starting_structure": "a calculated one from the Materials Project"}, "ground_state": {"method": "r²SCAN", "program": "dft", "energy_above_hull_meV_per_atom": 8, "magnetic_order": "none"}, "notes_on_the_results": {"notes": ["The remaining notes are on the crystal's structure and ground state.", "The crystal lies 8 meV per atom above another structure of this formula, one from our own calculations in space group P6_3."]}, "run_times": {"this_property": ["HSE06 single point (7 atoms, 3×3×3 k-mesh): 10 s on 16 vCPUs (AMD EPYC).", "HSE06 DFPT permittivity and Born charges with their ground state (7 atoms, 3×3×3 k-mesh, further k-points of its own for the field's response): 16 s on 16 vCPUs (AMD EPYC).", "Together these used 6.9 vCPU-minutes."]}}